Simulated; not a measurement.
{"material": "amorphous Sn₅₁Ga₃₅W₁₄ oxide", "family": "amorphous oxide semiconductors", "design": {"base": "Sn", "second": "Ga", "second_percent": 35, "third": "W", "third_percent": 14, "fourth": null, "fourth_percent": 0}, "nominal_atomic_percent": {"Ga": 11.8, "O": 66.27, "Sn": 17.2, "W": 4.72}, "method": "One cell of this glass, which learned potentials quenched from the melt and DFT then relaxed. One cell's values scatter about the glass's. Springs kept the hot anions from pairing. So fast a quench leaves more disorder than a real glass has, and the composition may really crystallise or unmix. VASP then calculated the cells in r²SCAN+rVV10 at one k-point, without spin. A cell counts as relaxed if no force is over 0.15 eV/Å. A learned potential proposes how the ions follow a strain or a field, and directions in which it slides are pinned. That can leave one cell's modulus a fifth too high. The moduli are Voigt's averages, an upper bound. Neighbours are counted within 1.32 times the cation's usual distance to its three nearest anions, and their means are over the cations. The mean bond length averages each kind of bond's median. The formation energy is from the elements' crystals and molecules, whose runs had their own cutoff and k-meshes, with no correction. The electrons' responses are plain r²SCAN's. ε∞ is from our DFT code, by perturbation theory on a 3×3×3 mesh, with the cells as VASP had relaxed them. The ions' part of κ is VASP's, with Born charges from a finite field at one k-point. The spectrum is VASP's, of independent electrons on a 3×3×3 mesh, with the empty bands raised by HSE06's shift. Tauc's line is fitted where α is 30,000 to 200,000 per cm, and no gap is given where it ends well below the cells' lowest transitions. The index is at 633 nm, from our DFT code's ε∞, with that spectrum's dispersion.", "check_against_measurements": {"summary": "Against measurements on dense films and bulk glasses of oxides and oxynitrides, this method's mean error, and its root-mean-square error in a change, were: density 1% low and 5% (45 cases); Young's modulus 18% low and 21% (29 cases); index 1% high and 3% (34 cases); dielectric constant κ 3% low and 37% (76 cases); Tauc gap 13% low and 23% (31 cases, and 1 with no value). Over amorphous materials of all sorts, they were 1% high and 2% for 50 bond lengths, and 1% high and 13% for 53 coordination numbers. No formation energy or thermal conductivity was compared. Those cases had ε∞ from VASP's finite field at one k-point, so the index and κ with our DFT code's ε∞ haven't been compared with measurements.", "properties": {"density": {"bar": "met", "least_change_taken_as_resolved": "12%"}, "Young's modulus": {"bar": "missed, with an error in a change of 21% (23% among films), against a bar of 11% and 64% for predicting no change", "least_change_taken_as_resolved": "26%"}, "refractive index": {"bar": "missed, with an error in a change of 4.1% among films, against a bar of 3.5% and 19% for predicting no change", "least_change_taken_as_resolved": "7%"}, "dielectric constant κ": {"bar": "missed, with an error in a change of 37% (45% among films), against a bar of 15% and 90% for predicting no change", "least_change_taken_as_resolved": "57%"}, "mean bond length": {"bar": "missed, with an error in a change of 2.7% among films, against a bar of 2% and 22% for predicting no change", "least_change_taken_as_resolved": "4%"}, "mean coordination number": {"bar": "missed, with an error in a change of 13% (15% among films), against a bar of 10% and 69% for predicting no change", "least_change_taken_as_resolved": "17%"}}}, "atoms_in_the_cell": {"Ga": 12, "O": 67, "Sn": 17, "W": 5}, "density_g_per_cm3": 5.942, "youngs_modulus_gpa": 88.317, "mean_coordination": 5.176, "mean_bond_length_angstrom": 1.975, "formation_energy_ev_per_atom": -1.889, "static_dielectric_constant": 11.63, "refractive_index": 1.994, "tauc_gap_ev": 3.323, "bulk_modulus_gpa": 72.282, "shear_modulus_gpa": 34.063, "electronic_dielectric_constant": 3.821, "hse06_gap_between_levels_at_gamma_ev": 3.152, "failures": [], "structure_from_the_learned_potential": {"cubic_cell_side_angstrom": 11.093, "positions_angstrom": {"Ga": [[3.803, 7.709, 8.802], [4.184, 7.757, 2.646], [3.344, 7.682, 5.486], [6.487, 2.652, 3.79], [9.3, 5.461, 9.616], [6.504, 8.626, 5.096], [4.611, 4.396, 5.9], [3.389, 9.645, 0.517], [6.895, 8.574, 8.621], [4.36, 4.477, 1.64], [2.397, 5.125, 4.076], [6.776, 8.091, 0.726]], "O": [[8.869, 5.142, 3.123], [0.716, 8.815, 10.337], [6.206, 10.279, 5.969], [0.55, 9.958, 7.486], [6.6, 3.795, 2.287], [0.602, 6.755, 1.39], [2.072, 11.034, 0.122], [4.789, 8.179, 4.398], [6.775, 3.116, 9.408], [5.882, 10.153, 8.73], [3.36, 5.766, 5.644], [10.218, 2.809, 3.252], [9.633, 0.291, 1.998], [5.488, 7.135, 9.17], [0.673, 2.105, 1.034], [2.46, 6.497, 9.177], [6.017, 4.857, 0.08], [2.902, 0.204, 8.228], [8.159, 0.933, 7.6], [8.767, 9.355, 8.385], [10.857, 3.161, 5.909], [7.802, 5.8, 8.606], [0.813, 4.879, 10.249], [1.649, 3.936, 7.963], [6.752, 0.951, 10.836], [9.716, 8.557, 1.032], [2.668, 1.167, 2.867], [7.692, 8.182, 10.28], [6.95, 7.916, 6.885], [10.281, 7.022, 9.51], [0.611, 5.377, 4.175], [10.143, 7.644, 3.367], [8.855, 2.653, 0.65], [2.667, 6.871, 3.464], [10.488, 10.819, 9.832], [9.907, 3.995, 8.618], [5.491, 10.417, 3.222], [3.209, 5.082, 0.255], [4.459, 0.079, 0.808], [7.895, 2.02, 4.748], [3.177, 3.93, 2.986], [9.174, 5.265, 0.293], [5.302, 1.383, 7.384], [7.61, 7.043, 1.943], [0.116, 1.514, 8.141], [1.408, 1.1, 5.19], [6.04, 4.32, 4.655], [6.86, 1.376, 2.226], [1.718, 8.602, 5.073], [9.843, 10.963, 5.879], [4.57, 2.727, 0.955], [3.307, 3.056, 5.634], [7.48, 9.778, 1.448], [4.956, 1.742, 4.144], [5.07, 8.596, 1.127], [3.593, 11.013, 5.412], [2.508, 2.621, 10.268], [5.874, 4.997, 7.116], [7.999, 9.723, 4.265], [4.075, 4.425, 8.806], [5.017, 6.077, 2.4], [2.687, 8.825, 2.001], [9.183, 5.185, 6.108], [3.834, 8.55, 7.111], [3.241, 9.082, 9.877], [7.172, 6.868, 4.689], [0.164, 9.925, 3.512]], "Sn": [[0.745, 10.368, 5.464], [1.584, 10.375, 9.332], [10.067, 4.418, 4.534], [6.822, 5.617, 3.176], [1.083, 8.049, 3.092], [9.88, 10.979, 7.916], [9.685, 8.912, 10.146], [6.721, 2.924, 0.403], [9.345, 9.523, 2.793], [7.833, 0.286, 5.584], [2.844, 1.615, 0.926], [4.487, 10.626, 7.222], [5.96, 5.079, 9.191], [0.978, 6.865, 10.48], [7.503, 6.024, 6.541], [6.545, 1.136, 8.857], [9.623, 6.497, 1.732]], "W": [[6.078, 10.95, 1.718], [0.074, 3.21, 7.652], [3.215, 1.503, 4.594], [2.574, 4.352, 9.837], [10.131, 1.975, 1.692]]}}, "structure_relaxed_by_dft": {"cubic_cell_side_angstrom": 11.064, "positions_angstrom": {"Ga": [[3.798, 7.697, 8.772], [4.158, 7.745, 2.651], [3.331, 7.659, 5.495], [6.479, 2.64, 3.78], [9.297, 5.404, 9.6], [6.49, 8.618, 5.085], [4.601, 4.372, 5.909], [3.363, 9.625, 0.526], [6.885, 8.577, 8.59], [4.35, 4.486, 1.596], [2.407, 5.072, 4.077], [6.737, 8.046, 0.721]], "O": [[8.844, 5.108, 3.132], [0.709, 8.802, 10.286], [6.19, 10.285, 5.951], [0.572, 9.922, 7.471], [6.61, 3.786, 2.273], [0.608, 6.714, 1.391], [2.045, 11.022, 0.111], [4.778, 8.157, 4.395], [6.788, 3.136, 9.386], [5.875, 10.162, 8.71], [3.358, 5.754, 5.649], [10.163, 2.772, 3.226], [9.64, 0.265, 1.954], [5.483, 7.132, 9.173], [0.704, 2.144, 1.016], [2.434, 6.488, 9.122], [5.988, 4.87, 0.084], [2.907, 0.241, 8.211], [8.151, 0.925, 7.602], [8.775, 9.271, 8.31], [10.72, 3.055, 5.916], [7.805, 5.805, 8.59], [0.784, 4.861, 10.213], [1.615, 3.958, 7.907], [6.73, 0.968, 10.825], [9.704, 8.51, 1.031], [2.672, 1.129, 2.832], [7.671, 8.203, 10.256], [6.907, 7.901, 6.864], [10.253, 6.983, 9.507], [0.612, 5.302, 4.175], [10.105, 7.607, 3.376], [8.85, 2.648, 0.608], [2.65, 6.824, 3.445], [10.386, 10.797, 9.839], [9.854, 3.9, 8.631], [5.434, 10.387, 3.206], [3.181, 5.096, 0.229], [4.447, 0.092, 0.782], [7.893, 2.06, 4.783], [3.185, 3.894, 2.951], [9.089, 5.241, 0.31], [5.295, 1.433, 7.37], [7.592, 7.028, 1.954], [0.169, 1.463, 8.169], [1.382, 1.119, 5.152], [6.013, 4.309, 4.637], [6.873, 1.354, 2.262], [1.7, 8.563, 5.074], [9.83, 10.934, 5.868], [4.581, 2.726, 0.925], [3.269, 3.064, 5.605], [7.458, 9.733, 1.467], [4.952, 1.723, 4.156], [5.036, 8.583, 1.122], [3.55, 10.98, 5.399], [2.522, 2.629, 10.212], [5.891, 4.982, 7.095], [7.978, 9.711, 4.255], [4.067, 4.446, 8.75], [5.01, 6.072, 2.388], [2.649, 8.823, 2.02], [9.202, 5.206, 6.107], [3.837, 8.552, 7.094], [3.229, 9.066, 9.849], [7.172, 6.855, 4.677], [0.152, 9.887, 3.503]], "Sn": [[0.754, 10.343, 5.442], [1.592, 10.362, 9.298], [10.029, 4.364, 4.538], [6.804, 5.602, 3.176], [1.07, 8.01, 3.095], [9.859, 10.924, 7.905], [9.656, 8.875, 10.118], [6.727, 2.942, 0.405], [9.308, 9.484, 2.775], [7.829, 0.304, 5.576], [2.856, 1.622, 0.903], [4.482, 10.638, 7.194], [5.956, 5.083, 9.163], [0.983, 6.855, 10.459], [7.509, 6.025, 6.529], [6.535, 1.16, 8.843], [9.599, 6.457, 1.74]], "W": [[6.06, 10.923, 1.71], [0.061, 3.151, 7.642], [3.196, 1.508, 4.561], [2.551, 4.364, 9.769], [10.122, 1.957, 1.653]]}}, "run_times": ["r²SCAN response to a field in our DFT code, 4 runs (100 to 101 atoms): 30 to 33 s each on one H100."]}